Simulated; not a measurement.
{"material": "amorphous SiO₂/largely crystalline HfO₂ with an oxide layer of 50% B and 50% Dy", "family": "dipole layers between amorphous silica and largely crystalline hafnia", "design": {"dopant": "B", "codopant": "Dy", "share": 50}, "added_cations_1e14_per_cm2": {"B": 3.63, "Dy": 3.63}, "method": "Learned potentials made this structure. NEP89 quenched the two films, and PET-MAD relaxed them, and then, with every mass set to 25 u, melted the middle of the stack at 5000 K, held it at 3200 K for 4.5 ps, cooled it to 1400 K in 9 ps and then to 100 K, and relaxed it. r²SCAN in our DFT code at 500 eV (PAW, Γ point, dipole correction) then relaxed it for up to 12 steps, towards 0.12 eV/Å. Atoms tagged 0 stayed where the potentials put them, and those tagged 2 moved as one body. The undoped stacks' and crystalline oxides' values were calculated beforehand in our DFT code, with the same PAW files. A threshold shift is the vacuum step of a blank, which is the same stack with a layer of HfO₂, less this stack's. The learned potential is poor for open 4f shells, so it melted Y in place of Dy, and only the DFT relaxation tells the two apart. There Dy is trivalent, with its 4f electrons held in the core, so their levels are left out of the gap.", "check_against_measurements": "This method missed its check: for six elements, differences between mean shifts were 0.32 V off, where 0.25 was allowed and predicting no change gives 0.44. That supports a large change's direction, and not its size. The other quantities are unchecked. No measured shift was compared for B. Measured with Dy alone, in other stacks: about −0.25 V from a 1 nm cap, of which an unknown share reached the interface (Van Elshocht et al., Journal of Vacuum Science and Technology B 27, 209, 2009).", "limits": "There is no silicon channel, gate metal or fixed charge, and the layer was put at the interface by hand. The potentials have no explicit long-range electrostatics. PET-MAD's energies favour large dipoles more than r²SCAN's do, so it probably exaggerates differences between layers. The slab's free faces can set its gap. The melt's height is fixed by an assumed volume for each oxide, which the added thickness mostly repeats.", "note": "This is one small glass. Its step scatters from glass to glass by 0.6 to 1.2 V, depending on the layer, so only the mean of many is a prediction. A state's shares are as our DFT code divides it among the atoms, and another division would give other shares.", "caution": "Some of these results are doubtful; see the notes after them.", "zero_of_the_shifts": "The blank only adds HfO₂ to HfO₂, which should shift nothing, yet its vacuum step lies 0.26 ± 0.05 V from that of the stack with no layer, for an unknown cause. So the zero of these shifts is unsure by about that much, and those from the blank were mostly more negative than the measured ones.", "threshold_shift_of_all_cells_V": {"mean": -0.361, "standard_error": 0.077, "cells": 128, "mean_from_the_stack_with_no_layer": -0.097}, "r2SCAN": {"vacuum_step_hafnia_less_silica_eV": -0.801, "slab_gap_eV": 3.902, "highest_filled_state_shares": {"O": 0.95, "Si": 0.0, "Hf": 0.05, "Dy": 0.0, "B": 0.0}, "lowest_empty_state_shares": {"O": 0.41, "Si": 0.0, "Hf": 0.59, "Dy": 0.0, "B": 0.0}, "threshold_shift_V": -0.565, "largest_force_left_eV_per_angstrom": 0.073, "dopants": {"B": {"effective_coordination_number": 2.97, "oxygen_bond_angstrom": 1.372, "share_of_its_oxygens_on_Si": 0.27, "share_of_its_oxygens_on_Hf": 0.45}, "Dy": {"effective_coordination_number": 6.24, "oxygen_bond_angstrom": 2.3, "share_of_its_oxygens_on_Si": 0.33, "share_of_its_oxygens_on_Hf": 0.57}}, "Si_O_Si_bridges": 40, "oxygens_on_one_Si": 16, "O_O_bonds": 0}, "structure_from_the_learned_potentials": {"cell_angstrom": [10.5, 10.5, 29.0], "elements": "O O O O O Si Si O Si Si Si Si O O O O O O Si O O O Si O Si Si O Si Si O O O O O O Si O O O O Si O O O O Si Si Si O O O Si Si Si O O O O O O O Si O O O Si O O Si Si O O Hf O O O Hf Hf O O O O Hf O O Hf O O Hf O Hf O O O Hf O O O O O Hf Hf O O O O O O O Hf O O O O O O O Hf Hf Hf Hf O O O O O Hf O O Hf Hf O O Hf Hf O O Hf Hf O Hf Hf O O O Dy O O Dy B B O Dy B O O O O O B Dy O O O", "tags": "00011101110100101100001110110011101000110001010010101100001001111000111112211211212111211122221112222112222221121112112221112222221211211211122111111111111111111111", "positions_angstrom": [[0.65, 7.372, 8.749], [7.923, 1.244, 8.978], [8.606, 9.774, 5.964], [1.086, 9.742, 16.089], [3.349, 7.625, 13.633], [7.28, 7.25, 10.064], [7.054, 9.508, 6.407], [5.974, 8.209, 10.353], [7.784, 2.889, 9.31], [10.406, 2.679, 19.061], [3.577, 5.791, 7.34], [2.458, 6.287, 13.258], [9.646, 9.429, 8.272], [1.666, 3.479, 5.412], [8.847, 7.974, 10.292], [0.365, 2.667, 7.511], [2.89, 2.616, 13.25], [2.589, 6.147, 11.573], [6.63, 6.561, 7.143], [2.725, 1.775, 7.034], [2.504, 6.864, 6.74], [7.392, 6.573, 8.587], [2.619, 2.377, 11.661], [1.774, 0.981, 11.48], [5.242, 3.085, 10.9], [6.426, 0.661, 8.715], [5.65, 0.274, 10.047], [8.278, 4.82, 11.623], [10.016, 9.482, 6.704], [9.395, 3.806, 5.64], [7.278, 5.983, 11.037], [4.956, 6.269, 17.938], [0.649, 1.545, 16.216], [0.58, 0.2, 6.521], [3.979, 2.06, 10.839], [1.262, 1.297, 7.524], [8.175, 3.65, 7.953], [7.003, 2.709, 5.713], [6.196, 3.084, 9.592], [4.521, 4.568, 10.807], [0.353, 3.848, 6.364], [1.536, 0.612, 8.952], [5.041, 6.431, 7.431], [3.361, 9.529, 10.349], [3.737, 4.37, 6.594], [3.509, 3.536, 14.504], [5.783, 1.675, 6.023], [3.136, 2.977, 6.029], [8.534, 3.582, 10.564], [4.432, 2.27, 5.296], [0.906, 6.468, 13.655], [7.929, 3.869, 6.366], [2.99, 5.012, 10.437], [1.916, 10.338, 10.336], [6.676, 9.743, 7.98], [6.801, 7.912, 6.238], [5.627, 1.62, 7.657], [6.175, 0.134, 5.581], [5.159, 1.071, 17.889], [0.434, 5.36, 6.981], [0.163, 8.031, 6.287], [10.18, 8.484, 9.427], [0.653, 9.212, 10.551], [6.121, 2.605, 12.13], [3.086, 3.038, 15.996], [0.928, 6.899, 7.194], [2.892, 5.455, 8.771], [7.207, 5.324, 6.256], [4.983, 9.501, 10.769], [10.218, 9.301, 15.259], [2.045, 3.704, 10.847], [5.122, 3.557, 14.518], [6.779, 2.737, 14.013], [1.59, 0.194, 21.692], [10.335, 8.299, 23.702], [6.858, 6.421, 19.93], [6.817, 2.368, 18.256], [3.338, 1.61, 22.175], [3.471, 1.343, 19.979], [7.081, 3.982, 19.494], [6.839, 0.24, 23.646], [8.399, 7.315, 13.734], [10.336, 6.859, 22.178], [7.971, 0.601, 17.854], [5.066, 9.692, 12.351], [8.414, 10.153, 19.572], [5.086, 7.973, 21.888], [0.171, 9.495, 19.081], [1.741, 0.217, 19.467], [2.482, 0.511, 17.434], [5.087, 9.446, 23.276], [8.598, 5.445, 21.692], [3.337, 0.241, 23.648], [8.584, 7.971, 21.89], [9.169, 1.733, 16.186], [3.45, 7.893, 16.02], [4.539, 9.471, 14.662], [6.833, 8.299, 23.704], [5.086, 2.724, 21.884], [6.838, 5.489, 23.647], [5.087, 4.196, 23.275], [5.114, 10.31, 19.55], [6.788, 1.353, 20.023], [10.34, 5.49, 23.652], [3.337, 5.491, 23.65], [3.338, 8.301, 23.702], [8.598, 0.193, 21.692], [1.589, 5.443, 21.692], [10.339, 0.239, 23.65], [1.687, 5.546, 19.62], [6.732, 9.327, 20.117], [8.587, 2.722, 21.889], [10.472, 4.143, 19.752], [8.422, 8.55, 18.352], [5.356, 8.937, 17.854], [1.586, 7.972, 21.891], [8.938, 3.04, 14.733], [3.624, 7.783, 17.99], [3.335, 6.861, 22.177], [6.834, 6.86, 22.178], [1.587, 9.446, 23.277], [3.43, 6.574, 20.048], [5.161, 3.555, 18.076], [7.666, 4.383, 13.06], [5.092, 0.197, 21.691], [10.339, 3.049, 23.699], [8.587, 9.445, 23.277], [6.835, 3.05, 23.701], [1.59, 2.722, 21.888], [1.589, 4.195, 23.277], [10.221, 7.724, 18.042], [3.339, 3.05, 23.701], [8.963, 6.053, 17.897], [5.117, 5.07, 19.503], [6.836, 1.612, 22.176], [10.338, 6.682, 20.045], [10.104, 1.399, 20.043], [8.59, 4.195, 23.276], [8.602, 5.272, 19.648], [3.072, 4.179, 19.151], [3.419, 2.485, 17.899], [10.338, 1.608, 22.175], [5.088, 5.446, 21.69], [1.393, 2.252, 18.656], [7.622, 6.045, 15.545], [10.08, 7.728, 12.437], [6.976, 8.29, 15.504], [3.233, 9.29, 19.406], [9.338, 5.227, 14.349], [7.642, 7.258, 14.882], [5.225, 10.126, 13.629], [9.956, 7.886, 16.045], [6.402, 10.298, 16.208], [3.746, 8.29, 14.771], [0.042, 9.287, 13.707], [8.97, 10.359, 15.511], [9.193, 2.86, 17.971], [3.008, 5.026, 14.103], [6.062, 0.615, 14.068], [1.428, 0.481, 16.53], [6.958, 7.169, 17.496], [9.666, 5.494, 12.05], [1.671, 6.871, 18.08], [7.026, 2.08, 16.106]]}, "structure_after_r2SCAN": {"cell_angstrom": [10.5, 10.5, 29.0], "elements": "O O O O O Si Si O Si Si Si Si O O O O O O Si O O O Si O Si Si O Si Si O O O O O O Si O O O O Si O O O O Si Si Si O O O Si Si Si O O O O O O O Si O O O Si O O Si Si O O Hf O O O Hf Hf O O O O Hf O O Hf O O Hf O Hf O O O Hf O O O O O Hf Hf O O O O O O O Hf O O O O O O O Hf Hf Hf Hf O O O O O Hf O O Hf Hf O O Hf Hf O O Hf Hf O Hf Hf O O O Dy O O Dy B B O Dy B O O O O O B Dy O O O", "tags": "00011101110100101100001110110011101000110001010010101100001001111000111112211211212111211122221112222112222221121112112221112222221211211211122111111111111111111111", "positions_angstrom": [[0.65, 7.372, 8.749], [7.923, 1.244, 8.978], [8.606, 9.774, 5.964], [0.93, 9.45, 16.257], [3.398, 7.694, 13.476], [7.309, 7.234, 10.066], [7.054, 9.508, 6.407], [5.993, 8.183, 10.324], [7.791, 2.885, 9.299], [10.647, 2.627, 18.737], [3.577, 5.791, 7.34], [2.561, 6.306, 13.183], [9.646, 9.429, 8.272], [1.666, 3.479, 5.412], [8.866, 7.965, 10.275], [0.365, 2.667, 7.511], [2.994, 2.65, 13.162], [2.589, 6.187, 11.497], [6.63, 6.561, 7.143], [2.725, 1.775, 7.034], [2.504, 6.864, 6.74], [7.392, 6.573, 8.587], [2.662, 2.384, 11.597], [1.832, 0.974, 11.467], [5.251, 3.12, 10.828], [6.426, 0.661, 8.715], [5.652, 0.266, 10.035], [8.371, 4.81, 11.571], [10.016, 9.482, 6.704], [9.395, 3.806, 5.64], [7.332, 5.948, 11.007], [5.194, 6.212, 17.652], [0.855, 1.249, 15.827], [0.58, 0.2, 6.521], [3.998, 2.088, 10.728], [1.262, 1.297, 7.524], [8.175, 3.65, 7.953], [7.003, 2.709, 5.713], [6.206, 3.141, 9.527], [4.522, 4.595, 10.789], [0.353, 3.848, 6.364], [1.536, 0.612, 8.952], [5.041, 6.431, 7.431], [3.37, 9.505, 10.288], [3.737, 4.37, 6.594], [3.642, 3.566, 14.389], [5.783, 1.675, 6.023], [3.136, 2.977, 6.029], [8.58, 3.547, 10.536], [4.432, 2.27, 5.296], [1.014, 6.382, 13.62], [7.929, 3.869, 6.366], [2.989, 5.018, 10.411], [1.94, 10.332, 10.322], [6.676, 9.743, 7.98], [6.801, 7.912, 6.238], [5.627, 1.62, 7.657], [6.175, 0.134, 5.581], [5.377, 1.01, 17.6], [0.434, 5.36, 6.981], [0.163, 8.031, 6.287], [10.186, 8.489, 9.42], [0.675, 9.213, 10.53], [6.159, 2.625, 12.024], [3.163, 3.078, 15.854], [0.928, 6.899, 7.194], [2.892, 5.455, 8.771], [7.207, 5.324, 6.256], [4.99, 9.469, 10.713], [10.239, 9.136, 15.089], [2.051, 3.708, 10.814], [5.252, 3.521, 14.435], [6.896, 2.731, 13.873], [1.833, 0.162, 21.388], [10.577, 8.267, 23.398], [7.105, 6.389, 19.62], [7.042, 2.332, 17.973], [3.58, 1.578, 21.872], [3.69, 1.298, 19.676], [7.352, 3.962, 19.142], [7.082, 0.208, 23.343], [8.472, 7.293, 13.479], [10.578, 6.827, 21.875], [8.219, 0.578, 17.582], [5.079, 9.67, 12.278], [8.687, 10.113, 19.288], [5.329, 7.941, 21.585], [0.37, 9.42, 18.977], [1.972, 0.114, 19.226], [2.645, 0.302, 17.168], [5.33, 9.414, 22.973], [8.84, 5.413, 21.389], [3.579, 0.209, 23.344], [8.826, 7.939, 21.587], [9.395, 1.634, 15.884], [3.524, 7.879, 15.845], [4.586, 9.525, 14.568], [7.076, 8.267, 23.401], [5.329, 2.692, 21.581], [7.081, 5.457, 23.344], [5.33, 4.164, 22.972], [5.372, 10.255, 19.278], [7.005, 1.324, 19.73], [10.582, 5.458, 23.348], [3.58, 5.459, 23.346], [3.58, 8.269, 23.399], [8.84, 0.161, 21.389], [1.832, 5.411, 21.389], [10.582, 0.207, 23.346], [1.909, 5.483, 19.323], [6.999, 9.289, 19.821], [8.83, 2.69, 21.586], [10.718, 4.091, 19.424], [8.686, 8.543, 18.017], [5.579, 8.874, 17.612], [1.829, 7.94, 21.588], [9.201, 3.009, 14.52], [3.86, 7.723, 17.784], [3.578, 6.829, 21.874], [7.077, 6.828, 21.875], [1.83, 9.414, 22.974], [3.665, 6.524, 19.742], [5.367, 3.489, 17.827], [7.772, 4.379, 13.005], [5.334, 0.165, 21.388], [10.581, 3.017, 23.396], [8.83, 9.413, 22.974], [7.078, 3.018, 23.397], [1.832, 2.69, 21.584], [1.832, 4.163, 22.973], [10.49, 7.729, 17.722], [3.582, 3.018, 23.398], [9.224, 6.019, 17.588], [5.35, 5.024, 19.209], [7.079, 1.58, 21.873], [10.568, 6.644, 19.731], [10.314, 1.383, 19.743], [8.833, 4.163, 22.973], [8.853, 5.263, 19.342], [3.298, 4.105, 18.916], [3.64, 2.401, 17.686], [10.581, 1.576, 21.872], [5.331, 5.414, 21.387], [1.611, 2.157, 18.31], [7.684, 6.002, 15.291], [10.251, 7.654, 12.33], [7.009, 8.225, 15.217], [3.472, 9.229, 19.197], [9.498, 5.23, 14.286], [7.688, 7.207, 14.605], [5.272, 10.145, 13.525], [9.942, 7.655, 15.713], [6.614, 10.24, 15.984], [3.815, 8.332, 14.625], [0.306, 9.206, 13.612], [9.012, 10.23, 15.236], [9.482, 2.803, 17.612], [3.241, 5.081, 13.967], [6.156, 0.609, 13.91], [1.528, 0.22, 16.376], [7.196, 7.134, 17.232], [9.785, 5.453, 11.948], [1.895, 6.805, 17.799], [7.255, 2.045, 15.86]]}, "notes_on_the_results": {"known_limit": "Where our DFT code holds a lanthanide's 4f shell in the core, it uses pslibrary's PAW files with an added f projector. That projector was set by agreement with VASP, so a repeat in VASP isn't wholly independent. "}, "run_times": ["melt and quench of 2 cells with the learned potential PET-MAD, 64 runs (164 atoms): 2,063 to 5,415 s each on 4 vCPUs (AMD EPYC, Intel Xeon).", "r²SCAN relaxation in our DFT code, 128 runs (164 atoms): 121 to 945 s each on 16 vCPUs (AMD EPYC, Intel Xeon).", "HSE06 single point in our DFT code, 4 runs (164 atoms): 488 to 1,310 s each on 16 vCPUs (AMD EPYC, Intel Xeon)."]}